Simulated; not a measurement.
{"formula": "Ba3P3O10Cl", "space_group": "Pca2_1", "property": "electric field gradients and quadrupole couplings", "method": {"name": "r²SCAN", "program": "dft", "known_error": "In our tests on 74 crystals, 83 quadrupole couplings of various elements lay typically 10% from the measured ones, and within 25% four times in five, though small ones can be far off."}, "notes": ["The gradients are for atoms at rest. Vzz is the tensor's principal value of largest size. A coupling is the size of eQVzz/h, for the isotope's tabulated quadrupole moment Q (Stone, IAEA, INDC(NDS)-0833, 2021). A site's number counts its element's sites in the structure's order.", "The remaining notes are on the crystal's structure and ground state.", "The gap in r²SCAN is typically 20 to 30% too narrow, by our tests."], "caution": "Some of these results are doubtful; see the notes after them.", "structure": {"cell": {"a": 14.265, "b": 5.607, "c": 14.203}, "sites": [["Ba", "4a", 0.0582, 0.0126, 0], ["Ba", "4a", 0.1838, 0.5013, 0.4265], ["Ba", "4a", 0.2027, 0.9981, 0.7127], ["P", "4a", 0.0327, 0.4997, 0.6537], ["P", "4a", 0.0833, 0.5132, 0.8605], ["P", "4a", 0.1789, 0.4904, 0.1306], ["O", "4a", 0.0085, 0.5159, 0.9361], ["O", "4a", 0.0243, 0.5377, 0.7637], ["O", "4a", 0.0484, 0.2415, 0.6315], ["O", "4a", 0.0686, 0.4099, 0.1247], ["O", "4a", 0.0988, 0.6769, 0.6103], ["O", "4a", 0.1381, 0.2809, 0.8577], ["O", "4a", 0.1469, 0.731, 0.8652], ["O", "4a", 0.1864, 0.7347, 0.0854], ["O", "4a", 0.2096, 0.4855, 0.2322], ["O", "4a", 0.2219, 0.2904, 0.072], ["Cl", "4a", 0.1204, 0.9979, 0.3605]], "relaxed_in": "r²SCAN", "starting_structure": "a measured one from the Crystallography Open Database"}, "values": {"sites": {"Ba1": {"Vzz_1e21_V_per_m2": -5.6, "asymmetry": 0.86, "isotope": "137Ba", "quadrupole_coupling_size_MHz": 32.0, "highest_NQR_line_MHz": 17.8}, "Ba2": {"Vzz_1e21_V_per_m2": 5.58, "asymmetry": 0.65, "isotope": "137Ba", "quadrupole_coupling_size_MHz": 31.8, "highest_NQR_line_MHz": 17.0}, "Ba3": {"Vzz_1e21_V_per_m2": 8.43, "asymmetry": 0.55, "isotope": "137Ba", "quadrupole_coupling_size_MHz": 48.1, "highest_NQR_line_MHz": 25.2}, "P1": {"Vzz_1e21_V_per_m2": -6.49, "asymmetry": 0.63}, "P2": {"Vzz_1e21_V_per_m2": 6.85, "asymmetry": 0.11}, "P3": {"Vzz_1e21_V_per_m2": 7.59, "asymmetry": 0.11}, "O1": {"Vzz_1e21_V_per_m2": 7.65, "asymmetry": 0.09, "isotope": "17O", "quadrupole_coupling_size_MHz": 4.74, "highest_NQR_line_MHz": 1.42}, "O2": {"Vzz_1e21_V_per_m2": 13.6, "asymmetry": 0.32, "isotope": "17O", "quadrupole_coupling_size_MHz": 8.4, "highest_NQR_line_MHz": 2.47}, "O3": {"Vzz_1e21_V_per_m2": 7.91, "asymmetry": 0.28, "isotope": "17O", "quadrupole_coupling_size_MHz": 4.9, "highest_NQR_line_MHz": 1.45}, "O4": {"Vzz_1e21_V_per_m2": 13.2, "asymmetry": 0.43, "isotope": "17O", "quadrupole_coupling_size_MHz": 8.17, "highest_NQR_line_MHz": 2.37}, "O5": {"Vzz_1e21_V_per_m2": 7.95, "asymmetry": 0.17, "isotope": "17O", "quadrupole_coupling_size_MHz": 4.92, "highest_NQR_line_MHz": 1.47}, "O6": {"Vzz_1e21_V_per_m2": 7.73, "asymmetry": 0.19, "isotope": "17O", "quadrupole_coupling_size_MHz": 4.79, "highest_NQR_line_MHz": 1.43}, "O7": {"Vzz_1e21_V_per_m2": 7.76, "asymmetry": 0.11, "isotope": "17O", "quadrupole_coupling_size_MHz": 4.8, "highest_NQR_line_MHz": 1.44}, "O8": {"Vzz_1e21_V_per_m2": 7.67, "asymmetry": 0.17, "isotope": "17O", "quadrupole_coupling_size_MHz": 4.75, "highest_NQR_line_MHz": 1.42}, "O9": {"Vzz_1e21_V_per_m2": 7.52, "asymmetry": 0.05, "isotope": "17O", "quadrupole_coupling_size_MHz": 4.65, "highest_NQR_line_MHz": 1.4}, "O10": {"Vzz_1e21_V_per_m2": 7.74, "asymmetry": 0.09, "isotope": "17O", "quadrupole_coupling_size_MHz": 4.79, "highest_NQR_line_MHz": 1.43}, "Cl": {"Vzz_1e21_V_per_m2": 1.69, "asymmetry": 0.44, "Vzz_axis": "towards a neighbouring Ba", "isotope": "35Cl", "quadrupole_coupling_size_MHz": 3.34, "highest_NQR_line_MHz": 1.72}}}, "ground_state": {"method": "r²SCAN", "program": "dft", "energy_above_hull_meV_per_atom": 0, "magnetic_order": "none"}, "notes_on_the_results": {"notes": ["By Löwdin's projections, Cl's p orbital along the axis of Vzz holds 1.82 electrons, and the two across it 1.85 each on average. These counts move charge from anions to cations, so they compare only between sites with like neighbours, and to about 0.03 electron. In our tests an imbalance of under 0.2 electron followed the gradient poorly.", "Where the asymmetry is near 1, Vzz's sign and axis say little."]}, "run_times": {"this_property": ["r²SCAN single point with electric field gradients (68 atoms, 32 k-points): 56 s on 16 vCPUs (AMD EPYC).", "r²SCAN single point (68 atoms, 32 k-points): 77 s on 16 vCPUs (AMD EPYC).", "Together these used 35 vCPU-minutes."]}}